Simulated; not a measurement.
{"formula": "Sc4Zr3O12", "space_group": "P1", "property": "Pockels effect", "method": {"name": "r²SCAN perturbation theory for χ⁽²⁾, the Raman tensors, the Born charges and the vibrations at Γ, in a clamped cell at 0 K and at low optical frequency", "program": "The DFT code, with our own scripts for combining those by Veithen, Gonze and Ghosez's formula", "known_error": "In our tests on ten bulk crystals with gaps over 1.5 eV in r²SCAN, a main entry was typically 16% from the measured one and 0.6 to 1.3 times it, but three or four times off against films of AlN and GaN, and other entries were rougher."}, "notes": ["r is in Voigt's notation, with x along a and y in the plane of a and b. Symmetry gives the entries that aren't listed, and all change sign in the inverted crystal.", "Each largest value is over all polarisations of the light and directions of the field. The field's sense, which isn't given, is the one that makes r positive, and its parts' signs follow that.", "A field E changes the refractive index n by −n³rE/2.", "The electrons' and the ions' parts are given for the six largest entries only.", "The remaining notes are on the crystal's structure and ground state.", "The gap in r²SCAN is typically 20 to 30% too narrow, by our tests."], "values": {"largest_r_pm_per_V": 0.53, "largest_n3r_pm_per_V": 5.25, "largest_n3r_over_the_permittivity_along_the_field_pm_per_V": 0.21, "of_the_largest_r": {"light_polarised": "at θ = 48° from z and φ = −21° from x", "field": "at θ = 49° from z and φ = −58° from x", "electrons_part_pm_per_V": 0.06, "ions_part_pm_per_V": 0.48, "clamped_permittivity_along_the_field": 25.4, "vibrations_that_give_most": [{"frequency_cm-1": 133, "part_pm_per_V": 0.23, "kinetic_energy": "44% on Zr, 39% on O and 17% on Sc"}]}, "r_pm_per_V": {"r22": 0.41, "r32": -0.37, "r11": 0.31, "r12": -0.26, "r33": 0.18, "r43": -0.17, "r63": -0.15, "r53": 0.12, "r62": 0.11, "r13": 0.1, "r23": -0.08, "r61": -0.07, "r41": -0.05, "r21": -0.04, "r52": -0.04, "r31": 0.02, "r51": 0.01, "r42": 0.01}, "electrons_parts_pm_per_V": {"r22": 0.08, "r32": -0.07, "r11": 0.05, "r12": -0.02, "r33": 0.01, "r43": -0.07}, "ions_parts_pm_per_V": {"r22": 0.33, "r32": -0.3, "r11": 0.26, "r12": -0.25, "r33": 0.17, "r43": -0.1}, "refractive_indices_for_light_polarised": {"at θ = 47° from z and φ = 45° from x": 2.123, "at θ = 55° from z and φ = −86° from x": 2.157, "at θ = 63° from z and φ = 163° from x": 2.16}}, "structure": {"cell": {"a": 6.148, "b": 6.172, "c": 12.327, "alpha": 99.58, "beta": 99.46, "gamma": 99.53}, "sites": [["Sc", "1a", 0, 0, 0], ["Sc", "1a", -0.0036, 1.0004, 0.4964], ["Sc", "1a", 0.2786, 0.214, 0.3143], ["Sc", "1a", 0.4565, 0.7519, 0.9606], ["Sc", "1a", 0.5304, 0.2878, 0.0876], ["Sc", "1a", 0.5275, 0.2788, 0.5841], ["Sc", "1a", 0.7449, 0.9214, 0.7268], ["Sc", "1a", 0.816, 0.4629, 0.3524], ["Zr", "1a", 0.1322, 0.5998, 0.6533], ["Zr", "1a", 0.1349, 0.6007, 0.1558], ["Zr", "1a", 0.2754, 0.2128, 0.8136], ["Zr", "1a", 0.4465, 0.7428, 0.4632], ["Zr", "1a", 0.7478, 0.9195, 0.2256], ["Zr", "1a", 0.8236, 0.4719, 0.8517], ["O", "1a", 0.0364, 0.6647, 0.9961], ["O", "1a", 0.0547, 0.667, 0.4943], ["O", "1a", 0.0765, 0.9292, 0.2027], ["O", "1a", 0.08, 0.9204, 0.7092], ["O", "1a", 0.1988, 0.286, 0.1084], ["O", "1a", 0.1977, 0.2773, 0.617], ["O", "1a", 0.2158, 0.5406, 0.8192], ["O", "1a", 0.2352, 0.5471, 0.3163], ["O", "1a", 0.3167, 0.0249, 0.4445], ["O", "1a", 0.3166, 0.0271, 0.9418], ["O", "1a", 0.4545, 0.7101, 0.1262], ["O", "1a", 0.4558, 0.7009, 0.6283], ["O", "1a", 0.5606, 0.1808, 0.2462], ["O", "1a", 0.5592, 0.1841, 0.7476], ["O", "1a", 0.559, 0.4283, 0.4488], ["O", "1a", 0.5593, 0.4272, 0.9443], ["O", "1a", 0.707, 0.7851, 0.3674], ["O", "1a", 0.7129, 0.7837, 0.8648], ["O", "1a", 0.7196, 0.0301, 0.0673], ["O", "1a", 0.7156, 0.0203, 0.5669], ["O", "1a", 0.811, 0.5082, 0.6855], ["O", "1a", 0.81, 0.5276, 0.1884], ["O", "1a", 0.9563, 0.1883, 0.8686], ["O", "1a", 0.957, 0.1844, 0.3671]], "relaxed_in": "r²SCAN", "starting_structure": "a calculated one from the Materials Project"}, "ground_state": {"method": "r²SCAN", "program": "dft", "energy_above_hull_meV_per_atom": 20, "magnetic_order": "none"}, "notes_on_the_results": {"notes": ["The electrons' response keeps r²SCAN's own gap, which is about 4.6 eV on its k-mesh, though a mesh can miss the band edges. The cell is clamped, as above its acoustic resonances, so the part that a piezoelectric strain adds is left out.", "The product n³r is largest for about the same light and field as r.", "The ratio of n³r to the clamped permittivity along the field is largest for about the same light and field as r."]}, "run_times": {"this_property": ["r²SCAN DFPT Raman tensors and χ⁽²⁾ with their ground state (38 atoms, 18 k-points, further k-points of its own for the field's response): 5.5 min on 16 vCPUs (Intel Xeon).", "r²SCAN DFPT Γ-point phonons, permittivity and Born charges with their ground state (38 atoms, 24 k-points, further k-points of its own for the field's response): 4.7 min on 16 vCPUs (Intel Xeon).", "Together these used 2.7 vCPU-hours."]}}